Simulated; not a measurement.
{"series": "Responses to fields and strains: AlN with n Ca on cation sites and n Hf on cation sites, in a cell of 48 formula units, as a film at 0% strain", "what_changes": "the number n", "about": "These values are gathered from the members' own records, and the series may have further members that aren't given here. A pair of members is compared in the methods that have both. The methods disagree on it if two put it in opposite orders, each by more than any stated margin, and it's otherwise too close to tell if one is within that margin. Signs are counted likewise. A percentage is null where the mean size is within the margin. Agreement between methods doesn't show that they're right.", "quantities": [{"quantity": "the wurtzite phase's static permittivity along c", "methods_and_checks": ["DFT, for one domain at 0 K, from structures that the learned potential PET-MAD proposed. Each functional has its own relaxations. Against measurements, the static permittivity of stress-free cells in r²SCAN+rVV10 had errors of −35 to +15% (9 values) in AlN and its alloys."], "members": [{"member": "n = 0 (Al48N48)", "r²SCAN+rVV10": 9.15, "r²SCAN": 9.17, "PBEsol": 9.8, "LDA": 9.53}, {"member": "n = 4 (Al40Ca4Hf4N48)", "r²SCAN+rVV10": 10.94, "r²SCAN": 10.98, "PBEsol": 11.74, "LDA": 11.46}, {"member": "n = 8 (Al32Ca8Hf8N48)", "r²SCAN+rVV10": 12.53, "r²SCAN": 12.86, "PBEsol": 13.26, "LDA": 12.88}], "agreement": {"margin": 0.05, "all methods": {"on_each_member's_sign": {"agree": 3, "disagree": 0}, "on_each_pair's_order": {"agree": 3, "disagree": 0}}, "r²SCAN against r²SCAN+rVV10": {"on_each_member's_sign": {"agree": 3, "disagree": 0}, "on_each_pair's_order": {"agree": 3, "disagree": 0}, "mean_difference": 0.13, "mean_absolute_difference_as_percent_of_the_mean_size": 1.2, "mean_absolute_difference_in_changes_between_members_as_percent_of_their_mean_size": 9.2}, "PBEsol against r²SCAN+rVV10": {"on_each_member's_sign": {"agree": 3, "disagree": 0}, "on_each_pair's_order": {"agree": 3, "disagree": 0}, "mean_difference": 0.727, "mean_absolute_difference_as_percent_of_the_mean_size": 6.7, "mean_absolute_difference_in_changes_between_members_as_percent_of_their_mean_size": 4.4}, "LDA against r²SCAN+rVV10": {"on_each_member's_sign": {"agree": 3, "disagree": 0}, "on_each_pair's_order": {"agree": 3, "disagree": 0}, "mean_difference": 0.417, "mean_absolute_difference_as_percent_of_the_mean_size": 3.8, "mean_absolute_difference_in_changes_between_members_as_percent_of_their_mean_size": 5.0}}}, {"quantity": "the wurtzite phase's e33, in C/m²", "methods_and_checks": ["DFT, for one domain at 0 K, from structures that the learned potential PET-MAD proposed. Each functional has its own relaxations. Against measurements, the constants e of stress-free cells in r²SCAN+rVV10 had errors of −13 to +24% (14 values) in AlN and its alloys."], "members": [{"member": "n = 0 (Al48N48)", "r²SCAN+rVV10": 1.51, "r²SCAN": 1.47, "PBEsol": 1.59, "LDA": 1.65}, {"member": "n = 4 (Al40Ca4Hf4N48)", "r²SCAN+rVV10": 1.73, "r²SCAN": 1.67, "PBEsol": 1.83, "LDA": 1.91}, {"member": "n = 8 (Al32Ca8Hf8N48)", "r²SCAN+rVV10": 1.74, "r²SCAN": 1.61, "PBEsol": 1.85, "LDA": 2.0}], "agreement": {"margin": 0.015, "all methods": {"on_each_member's_sign": {"agree": 3, "disagree": 0}, "on_each_pair's_order": {"agree": 2, "disagree": 1}}, "r²SCAN against r²SCAN+rVV10": {"on_each_member's_sign": {"agree": 3, "disagree": 0}, "on_each_pair's_order": {"agree": 2, "disagree": 0, "too_close_to_tell": 1}, "mean_difference": -0.0767, "mean_absolute_difference_as_percent_of_the_mean_size": 4.6, "mean_absolute_difference_in_changes_between_members_as_percent_of_their_mean_size": 39.1}, "PBEsol against r²SCAN+rVV10": {"on_each_member's_sign": {"agree": 3, "disagree": 0}, "on_each_pair's_order": {"agree": 2, "disagree": 0, "too_close_to_tell": 1}, "mean_difference": 0.0967, "mean_absolute_difference_as_percent_of_the_mean_size": 5.8, "mean_absolute_difference_in_changes_between_members_as_percent_of_their_mean_size": 13.0}, "LDA against r²SCAN+rVV10": {"on_each_member's_sign": {"agree": 3, "disagree": 0}, "on_each_pair's_order": {"agree": 2, "disagree": 0, "too_close_to_tell": 1}, "mean_difference": 0.193, "mean_absolute_difference_as_percent_of_the_mean_size": 11.6, "mean_absolute_difference_in_changes_between_members_as_percent_of_their_mean_size": 52.2}}}, {"quantity": "the wurtzite phase's d33 with its plane clamped, in pm/V", "methods_and_checks": ["DFT, for one domain at 0 K, from structures that the learned potential PET-MAD proposed. Each functional has its own relaxations. Against measurements, the constants d of stress-free cells in r²SCAN+rVV10 had errors of −22 to +28% (9 values) in AlN and its alloys."], "members": [{"member": "n = 0 (Al48N48)", "r²SCAN+rVV10": 3.93, "r²SCAN": 3.82, "PBEsol": 4.48, "LDA": 4.44}, {"member": "n = 4 (Al40Ca4Hf4N48)", "r²SCAN+rVV10": 5.96, "r²SCAN": 5.77, "PBEsol": 6.89, "LDA": 6.92}, {"member": "n = 8 (Al32Ca8Hf8N48)", "r²SCAN+rVV10": 7.77, "r²SCAN": 7.18, "PBEsol": 9.04, "LDA": 9.42}], "agreement": {"margin": 0.05, "all methods": {"on_each_member's_sign": {"agree": 3, "disagree": 0}, "on_each_pair's_order": {"agree": 3, "disagree": 0}}, "r²SCAN against r²SCAN+rVV10": {"on_each_member's_sign": {"agree": 3, "disagree": 0}, "on_each_pair's_order": {"agree": 3, "disagree": 0}, "mean_difference": -0.297, "mean_absolute_difference_as_percent_of_the_mean_size": 5.0, "mean_absolute_difference_in_changes_between_members_as_percent_of_their_mean_size": 12.5}, "PBEsol against r²SCAN+rVV10": {"on_each_member's_sign": {"agree": 3, "disagree": 0}, "on_each_pair's_order": {"agree": 3, "disagree": 0}, "mean_difference": 0.917, "mean_absolute_difference_as_percent_of_the_mean_size": 15.6, "mean_absolute_difference_in_changes_between_members_as_percent_of_their_mean_size": 18.7}, "LDA against r²SCAN+rVV10": {"on_each_member's_sign": {"agree": 3, "disagree": 0}, "on_each_pair's_order": {"agree": 3, "disagree": 0}, "mean_difference": 1.04, "mean_absolute_difference_as_percent_of_the_mean_size": 17.7, "mean_absolute_difference_in_changes_between_members_as_percent_of_their_mean_size": 29.7}}}, {"quantity": "the wurtzite phase's thickness coupling kt², in %", "methods_and_checks": ["DFT, for one domain at 0 K, from structures that the learned potential PET-MAD proposed. Each functional has its own relaxations. Against measurements, the coupling of stress-free cells in r²SCAN+rVV10 had errors of −4 to +94% (7 values) in AlN and its alloys."], "members": [{"member": "n = 0 (Al48N48)", "r²SCAN+rVV10": 6.8, "r²SCAN": 6.5, "PBEsol": 7.6, "LDA": 8.0}, {"member": "n = 4 (Al40Ca4Hf4N48)", "r²SCAN+rVV10": 9.6, "r²SCAN": 9.0, "PBEsol": 10.8, "LDA": 11.5}, {"member": "n = 8 (Al32Ca8Hf8N48)", "r²SCAN+rVV10": 10.9, "r²SCAN": 9.2, "PBEsol": 12.5, "LDA": 14.2}], "agreement": {"margin": 0.15, "all methods": {"on_each_member's_sign": {"agree": 3, "disagree": 0}, "on_each_pair's_order": {"agree": 3, "disagree": 0}}, "r²SCAN against r²SCAN+rVV10": {"on_each_member's_sign": {"agree": 3, "disagree": 0}, "on_each_pair's_order": {"agree": 3, "disagree": 0}, "mean_difference": -0.867, "mean_absolute_difference_as_percent_of_the_mean_size": 9.5, "mean_absolute_difference_in_changes_between_members_as_percent_of_their_mean_size": 34.1}, "PBEsol against r²SCAN+rVV10": {"on_each_member's_sign": {"agree": 3, "disagree": 0}, "on_each_pair's_order": {"agree": 3, "disagree": 0}, "mean_difference": 1.2, "mean_absolute_difference_as_percent_of_the_mean_size": 13.2, "mean_absolute_difference_in_changes_between_members_as_percent_of_their_mean_size": 19.5}, "LDA against r²SCAN+rVV10": {"on_each_member's_sign": {"agree": 3, "disagree": 0}, "on_each_pair's_order": {"agree": 3, "disagree": 0}, "mean_difference": 2.13, "mean_absolute_difference_as_percent_of_the_mean_size": 23.4, "mean_absolute_difference_in_changes_between_members_as_percent_of_their_mean_size": 51.2}}}, {"quantity": "the wurtzite phase's C33, in GPa", "methods_and_checks": ["DFT, for one domain at 0 K, from structures that the learned potential PET-MAD proposed. Each functional has its own relaxations. Against measurements, the stiffness of stress-free cells in r²SCAN+rVV10 had errors of −16 to +14% (19 values) in AlN and its alloys."], "members": [{"member": "n = 0 (Al48N48)", "r²SCAN+rVV10": 384.0, "r²SCAN": 384.0, "PBEsol": 354.0, "LDA": 371.0}, {"member": "n = 4 (Al40Ca4Hf4N48)", "r²SCAN+rVV10": 290.0, "r²SCAN": 290.0, "PBEsol": 265.0, "LDA": 276.0}, {"member": "n = 8 (Al32Ca8Hf8N48)", "r²SCAN+rVV10": 224.0, "r²SCAN": 224.0, "PBEsol": 205.0, "LDA": 212.0}], "agreement": {"margin": 1.5, "all methods": {"on_each_member's_sign": {"agree": 3, "disagree": 0}, "on_each_pair's_order": {"agree": 3, "disagree": 0}}, "r²SCAN against r²SCAN+rVV10": {"on_each_member's_sign": {"agree": 3, "disagree": 0}, "on_each_pair's_order": {"agree": 3, "disagree": 0}, "mean_difference": 0.0, "mean_absolute_difference_as_percent_of_the_mean_size": 0.0, "mean_absolute_difference_in_changes_between_members_as_percent_of_their_mean_size": 0.0}, "PBEsol against r²SCAN+rVV10": {"on_each_member's_sign": {"agree": 3, "disagree": 0}, "on_each_pair's_order": {"agree": 3, "disagree": 0}, "mean_difference": -24.7, "mean_absolute_difference_as_percent_of_the_mean_size": 8.2, "mean_absolute_difference_in_changes_between_members_as_percent_of_their_mean_size": 6.9}, "LDA against r²SCAN+rVV10": {"on_each_member's_sign": {"agree": 3, "disagree": 0}, "on_each_pair's_order": {"agree": 3, "disagree": 0}, "mean_difference": -13.0, "mean_absolute_difference_as_percent_of_the_mean_size": 4.3, "mean_absolute_difference_in_changes_between_members_as_percent_of_their_mean_size": 1.2}}}]}